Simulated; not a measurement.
{"formula": "ZrNi5", "space_group": "F-43m", "property": "relaxed structure and ground state", "method": {"name": "r²SCAN", "program": "dft", "in_general": "The crystal is relaxed with density functional theory in a plane-wave PAW code, using r²SCAN, a meta-GGA functional, with spin. DFT starts from a learned potential's guess (PET-MAD or PET-OMat) where that lies near the starting structure, and from the starting structure too where the guess goes far. A few collinear magnetic orders are tried wherever a moment survives, and the relaxation keeps the starting symmetry unless such an order lowers it. All this is at 0 K, for perfectly ordered crystals, without zero-point energy, spin–orbit coupling, a Hubbard U or long-range dispersion forces.", "caveats": ["In our tests r²SCAN made most magnetic metals' net moments too large, a few by over half. A weak moment can be several times too large, and even a large one may not be real."]}, "notes": ["In our tests r²SCAN made most magnetic metals' net moments too large, a few by over half. A weak moment can be several times too large, and even a large one may not be real."], "structure": {"cell": {"a": 6.647}, "sites": [["Zr", "4a", 0, 0, 0], ["Ni", "4c", 0.25, 0.25, 0.25], ["Ni", "16e", 0.6235, 0.6235, 0.6235]], "relaxed_in": "r²SCAN", "starting_structure": "a calculated one from the Materials Project", "before_relaxation": {"space_group": "F-43m", "cell": {"a": 6.648}, "sites": [["Zr", "4a", 0, 0, 0], ["Ni", "4c", 0.25, 0.25, 0.25], ["Ni", "16e", 0.6235, 0.6235, 0.6235]]}}, "values": {"volume_Å3_per_atom": 12.24, "density_g_per_cm3": 8.7, "formation_energy_eV_per_atom": -0.302, "cohesive_energy_eV_per_atom": 5.13, "band_gap_eV": 0.0, "magnetic_order": "ferromagnetic", "net_spin_moment_μB_per_formula_unit": 1.55, "largest_atomic_spin_moment_μB": 0.7}, "notes_on_the_results": {"notes": ["Relaxed ZrNi₅: space group F-43m, 6 atoms in the primitive cell, 12.24 Å³ per atom, 8.70 g/cm³", "Neighbours: Zr has 16 Ni (12 at 2.76 and 4 at 2.88 Å). Ni1 has 12 Ni at 2.75 Å and 4 Zr at 2.88 Å. Ni2 has 9 Ni (3 at 2.32, 3 at 2.38 and 3 at 2.75 Å) and 3 Zr at 2.76 Å [icosahedron].", "Formation energy: −0.302 eV per atom, from ω-Zr (space group P6/mmm, lower in r²SCAN than its usual form) and ferromagnetic fcc Ni (space group Fm-3m).", "Magnetism: ferromagnetic, with a net moment of 1.55 μB per formula unit (μ₀M = 0.247 T). The moments within atomic spheres, whose radii are about 0.4 of each atom's shortest bond and so grow with it, are Zr −0.11, Ni1 0.70, Ni2 0.32 μB.", "This is the lowest state found from 11 collinear starts. On the structure relaxed from parallel spins, rougher runs with fewer k-points give the states these energies in meV per magnetic atom, by the share of pairs that are opposed: parallel, 0; 1/3 of Ni1–Ni2 at 2.75 Å and half of Ni1–Ni1 at 4.70 Å (0.2 to 0.5 μB on only 4/5 of the Ni), +58; 2/3 of Ni1–Ni1 at 4.70 Å (0.6 μB on only 1/5 of the Ni), +62. With each relaxed and with the full k-points, the best other state lies 66 meV per magnetic atom higher. The list leaves out the state without moments, which lies at +80. The atoms that count as magnetic here are 1/5 of the Ni.", "Band gap (r²SCAN): none, so it is a metal. The density of states at the Fermi level, averaged over about 0.1 eV, is 0.68 per eV per atom. Its spin polarisation is 61%, in favour of the minority spin."]}, "run_times": {"this_calculation": ["r²SCAN single point, 10 runs: from 4 s (6 atoms, 432 k-points, light settings) to 34 s (12 atoms, 216 k-points, spin-polarised, light settings) on 4 vCPUs (Intel Xeon), summing to 3.0 min.", "r²SCAN single point, 4 runs (12 atoms, spin-polarised): from 13 s (216 k-points, light settings) to 28 s (864 k-points) on 16 vCPUs, summing to 75 s.", "r²SCAN relaxation (6 atoms, 8×8×8 k-mesh, spin-polarised, 4 steps): 17 s on 4 vCPUs (Intel Xeon).", "r²SCAN relaxation, 2 runs (12 atoms, 256 k-points, spin-polarised, 4 steps): 18 to 55 s each on 16 vCPUs (Intel Xeon).", "r²SCAN single point, 3 runs (6 atoms, 432 k-points, spin-polarised, light settings): 39 to 84 s each on 4 vCPUs (Intel Xeon), summing to 3.3 min.", "r²SCAN single point with band energies (6 atoms, 12×12×12 k-mesh, bands at 108 k-points, spin-polarised): 28 s on 4 vCPUs (Intel Xeon).", "Together these used 68 vCPU-minutes."]}}